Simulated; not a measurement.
{"formula": "Sc2MgZr3", "space_group": "Cmcm", "property": "magnetic ground state among collinear orders", "method": {"name": "r²SCAN", "program": "dft", "known_error": "On metals with no moment on V to Ni or in an f shell in our tests, it told rightly whether a magnet has a net moment or is an antiferromagnet in 4 of 7, gave moments to 7 of 18 that have no magnetic order, and made weak magnets' moments several times too large. Its competing phases and elements may have used any of our builds. Put on one zero, their energies agreed within 0.13 meV per atom in nine of ten, but about one magnetic run in fifty ended in another state."}, "notes": ["The moments are spins alone, and a site's is that within a sphere whose radius is about 0.4 of its atom's shortest bond.", "A label such as Sc1 counts that element's sites, in the structure's order.", "The polarisation is averaged over about 0.1 eV.", "r²SCAN can give a metal moments that are too large, or that the real one lacks, and can choose the wrong order."], "caution": "Some of these results are doubtful; see the notes after them.", "structure": {"cell": {"a": 4.582, "b": 13.498, "c": 9.171}, "sites": [["Sc", "4a", 0, 0, 0], ["Sc", "4c", 0, 0.1673, 0.25], ["Mg", "4c", 0, 0.5004, 0.25], ["Zr", "4c", 0, 0.8295, 0.25], ["Zr", "8f", 0, 0.3274, 0.0053]], "relaxed_in": "r²SCAN", "starting_structure": "a calculated one from the Alexandria database"}, "values": {"magnetic_order": "ferromagnetic", "kind_of_order_is_decided_in_this_method": true, "net_moment_μB_per_formula_unit": 1.5, "magnetisation_T": 0.12, "site_moments_μB": {"Sc1": 0.48, "Sc2": 0.06, "Mg": 0.04, "Zr1": 0.14, "Zr2": 0.14}, "spin_polarisation_at_fermi_level_percent": 22, "list_of_orders": [{"order": "parallel spins", "energy_meV_per_magnetic_atom": 0}, {"order": "spins opposed in all of the Zr2–Zr2 pairs at 3.10 Å, all of the Sc1–Zr2 pairs at 4.42 Å, none of the Sc1–Sc1 pairs at 4.58 Å and half at 7.13 Å", "energy_meV_per_magnetic_atom": 11.8}, {"order": "spins opposed in 1/4 of the Sc1–Sc1 pairs at 4.58 Å and none at 7.13 Å", "energy_meV_per_magnetic_atom": 31}]}, "ground_state": {"method": "r²SCAN", "program": "dft", "energy_above_hull_meV_per_atom": 68}, "notes_on_the_results": {"notes": ["By their coarse meshes of k-points, the list's energies can be several meV off.", "This is the lowest state found from 11 collinear starts. The list's distances and energies, per magnetic atom, are from rougher runs with fewer k-points, on the structure relaxed from parallel spins. With the two compared states relaxed and with the full k-points, the best other state of short period (spins opposed in all of the Zr2–Zr2 pairs at 3.10 Å, all of Sc1–Zr2 at 4.42 Å, none of Sc1–Sc1 at 4.58 Å and all at 7.13 Å) lies 28 meV per magnetic atom higher. An order that turns over less often, as with two layers up and two down, or unevenly, as with one spin in four, lies closer to parallel spins, at +10.5 meV per magnetic atom with the full k-points, but isn't counted as the best other state. The list leaves out further states, from +32 up. The atoms that count as magnetic here are half of the Sc."]}}